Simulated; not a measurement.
{"formula": "In3AlSb4", "space_group": "P-43m", "property": "point defect", "of": {"defect": "Sb on In's site"}, "method": {"name": "r²SCAN+rVV10 supercell at one k-point, searched from several starting structures in PBEsol, corrected for its size, and set against HSE06's band edges", "program": "VASP 6.6.1, with our DFT code for the band edges and the permittivity, and pydefect 0.10.1 for the correction", "known_error": "This sort of defect wasn't checked systematically, but donors' levels deeper than 0.1 eV were 0.4 eV from measured ones on average, and anion vacancies' 0.6 eV; formation energies were 0.5 eV off for Schottky and Frenkel pairs, nearly all in halides, and a like calculation of neutral oxygen vacancies was 0.8 eV off."}, "notes": ["Charges from +2 to 0 were calculated, in a supercell of 48 atoms whose images lie 11.1 Å apart. There, at one mean-value k-point, away from Γ, VASP relaxed seven defect structures with PBEsol, and then, with r²SCAN+rVV10, the best at each charge that the defect held. A relaxation stops, often at its first step in the second functional, once it is predicted to gain under 4 meV more in the first or 8 meV in the second, and that gain is counted. One that runs out of steps may have up to 50 meV left. The size correction (after Kumagai and Oba) uses a static permittivity of 15.2.", "Only the nearest neighbours are listed, so longer bonds may be left out.", "The remaining notes are on the crystal's structure and ground state.", "Without spin–orbit coupling, a narrow gap in r²SCAN+rVV10 of a compound of Sb, Te, Hg or Tl can be too wide as well as too narrow.", "With spin–orbit coupling a gap in r²SCAN+rVV10 is usually too narrow, so it needn't be nearer the real one than the gap without."], "caution": "Some of these results are doubtful; see the notes after them.", "structure": {"cell": {"a": 6.427}, "sites": [["In", "3c", 0, 0.5, 0.5], ["Al", "1a", 0, 0, 0], ["Sb", "4e", 0.2415, 0.2415, 0.2415]], "relaxed_in": "r²SCAN+rVV10", "starting_structure": "an ordered model of a disordered alloy, made by putting other elements into a structure from the Materials Project or the Crystallography Open Database and relaxing it with the learned potential PET-OMat"}, "values": {"host_band_gap_eV": 0.84, "stable_charges": [2, 1, 0], "further_charges_may_be_stable": true, "transition_levels": [{"charges": "+2/+1", "above_valence_band_eV": 0.3, "below_conduction_band_eV": 0.54}, {"charges": "+1/0", "above_valence_band_eV": 0.65, "below_conduction_band_eV": 0.19}], "formation_energy_with_fermi_level_at_valence_band_top_eV": {"+2": 0.57, "+1": 0.87, "0": 1.52}, "formation_energy_with_fermi_level_in_mid_gap_eV": 1.29, "growth_for_these_energies": {"favours_the_defect": "most", "chemical_potentials_from_elements_at_0_K_eV": {"Sb": 0.0, "In": -0.4}, "in_equilibrium_with": ["the phases into which the crystal would decompose, in its place", "elemental Sb", "solid InAlSb₂ from Alexandria"]}, "opposite_growth": {"chemical_potentials_from_elements_at_0_K_eV": {"Sb": -0.4, "In": 0.0}, "in_equilibrium_with": ["the phases into which the crystal would decompose, in its place", "elemental In", "solid InAlSb₂ from Alexandria"], "adds_to_formation_energy_eV": 0.8}, "unpaired_electrons": {"+2": 0, "+1": 1, "0": 0}, "capture_of_a_carrier": {"charge_before": 2, "captures": "electron", "zero_phonon_line_eV": 0.54, "relaxation_energy_eV": 0.11, "mean_phonon_energy_meV": 19, "huang_rhys_factor": 5.5, "classical_barrier_to_nonradiative_capture_eV": 0.44, "emission_peak_if_radiative_eV": 0.44, "emission_width_at_300_K_eV": 0.18}}, "ground_state": {"method": "r²SCAN+rVV10", "program": "our DFT code", "energy_above_hull_meV_per_atom": 6, "magnetic_order": "none"}, "notes_on_the_results": {"notes": ["Aligned by the mean electrostatic potential, HSE06's valence-band top lies 0.14 eV below r²SCAN+rVV10's, and its conduction-band bottom 0.10 eV above r²SCAN+rVV10's, whose gap is 0.59 eV with the supercell's settings. These values leave out spin–orbit coupling, which narrows the ground state's gap by 0.21 eV. Unless it is said below, a deep level stays put while those edges move, so its depth changes by that edge's shift.", "At a charge of +2, it has 4 Sb at 2.85 Å, where In had 4 Sb at 2.82 Å. At a charge of +1, with one unpaired electron and 74% of the atoms' spin on five Sb, it has 4 Sb at 2.91 Å, where In had 4 Sb at 2.82 Å. At a charge of 0, it has 4 Sb at 2.95 Å, where In had 4 Sb at 2.82 Å.", "These energies put the crystal 6 meV per atom above its competing phases of other formulas, which is within the functional's error, so it is taken as level with them, which narrows the chemical potentials' range or fixes them.", "At a charge of +2 the defect can capture an electron from the conduction-band bottom, which frees 0.54 eV. The atoms then move, by 1.9 amu^½ Å in mass-weighted distance, and give 0.11 eV to phonons, so the emission peaks at 0.44 eV. By the forces that set off that motion, the phonons' mean energy is 19 meV, and so the Huang–Rhys factor is 5.5. That makes the band 0.11 eV wide at half its height in the cold, and 0.18 eV at 300 K. The two states' parabolas cross 0.44 eV up, which is the classical barrier to capture without light. Any error in HSE06's gap passes into these energies. Stiff modes rule the phonons' mean energy, so the Huang–Rhys factor is a lower bound. In our tests in GaN, this method's emission peaks were 0.15 to 0.9 eV too low.", "No run was made at a negative charge, since the search stops where PBEsol shows no level of the defect's own for more electrons, so such a state isn't ruled out. That near the valence-band top, and at so high a charge, (+2/+1) may not lie in the gap at all, given the error of the correction for the cell's size.", "The remaining notes are on the crystal's structure and ground state.", "Another structure of this formula, one built by analogy with a form of In₃GaSb₄, in space group I-42m, lies 5 meV per atom below the crystal."]}, "run_times": {"this_property": ["Our DFT code, r²SCAN single point, 2 runs (8 atoms): 11 s (32 k-points) and 18 s (128 k-points) on 4 vCPUs (Intel Xeon).", "Our DFT code, r²SCAN single point with band energies, 3 runs (8 atoms, 5×5×5 k-mesh): from 14 s (bands at 4 k-points) to 20 s (bands at 36 k-points) on 4 vCPUs (Intel Xeon), summing to 49 s.", "Our DFT code, HSE06 single point with band energies (8 atoms, 54 k-points, bands at 2 k-points): 29 s on 16 vCPUs (AMD EPYC).", "Our DFT code, r²SCAN DFPT Γ-point phonons, permittivity and Born charges with their ground state (8 atoms, 128 k-points, 128-point k-mesh for the density and further k-points of its own for the field's response): 39 s on 16 vCPUs (AMD EPYC).", "pydefect, finite-size charge corrections, 7 runs: 2 to 3 s each on 4 vCPUs (Intel Xeon), summing to 15 s.", "Its runs, timed or not, include those on the perfect crystal, and any on an element, but not those behind its hull of competing phases."]}}